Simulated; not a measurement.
{"formula": "TiRhIr2Al4", "space_group": "R-3m", "property": "orbital make-up of the electronic states", "method": {"name": "r²SCAN, with Löwdin's projections of the states", "program": "our DFT code", "known_error": "In our tests on 61 crystals, our DFT code and VASP agreed within 0.05 eV on a centre and 1 point on a share nine times in ten, but another choice of orbitals often changes a share by 10 to 60% of itself, and typically moves a centre by 0.1 eV, or by 0.3 for an early metal's d and 0.7 for a metal's p."}, "notes": ["Our DFT code projects the states on free atoms' orbitals, made orthogonal by Löwdin's method, and our own script averages over energy, so counts and shares are approximate.", "A shell's centre is the mean energy of the middle 80% of its filled states, over all its element's atoms, and its marks are the means around their 10% and 90% points. Its count includes its share of the bonds, so a formally empty shell has one too.", "Energies are from the Fermi level, and states are counted down to −12 eV, or −17 for Ti 3d and Al 3p. A shell may have gaps between its marks, so its centre is a mean and needn't be a level. Weight in a distant band can pull a mark far out, and the centre too.", "Densities of states are of both spins, and are converged to about 5%, except beside narrow peaks and in dips. Those at the Fermi level are averaged over about 0.1 eV, so beside a steep edge they take in its tail.", "The rest of the states lies in shells that aren't named, such as most elements' outer s, or in no orbital, as between the atoms. Most metals' empty p shells aren't projected on, so their neighbours' counts and shares take in part of that weight.", "These states are calculated without spin–orbit coupling, which would split Ir 5d.", "The remaining notes are on the crystal's structure and ground state.", "r²SCAN can give a metal moments that are too large, or that the real one lacks, and can choose the wrong order."], "caution": "The crystal's structure or ground state is in some doubt; see the notes after the results.", "values": {"filled_shells": {"Ti 3d": {"electrons_per_atom": 3.1, "centre_eV": -1.94, "lower_mark_eV": -5.7, "upper_mark_eV": -0.2}, "Rh 4d": {"electrons_per_atom": 8.5, "centre_eV": -3.44, "lower_mark_eV": -6.0, "upper_mark_eV": -1.8}, "Ir 5d": {"electrons_per_atom": 8.2, "centre_eV": -3.55, "lower_mark_eV": -5.8, "upper_mark_eV": -1.7}, "Al 3p": {"electrons_per_atom": 2.1, "centre_eV": -4.6, "lower_mark_eV": -8.3, "upper_mark_eV": -1.4}}, "states_at_the_fermi_level_per_eV_per_atom": 0.41, "mean_states_per_eV_per_atom_in_ranges_from_the_fermi_level": {"−1.5 to 0 eV": 0.34, "−0.3 to 0 eV": 0.44, "0 to 0.3 eV": 0.4, "0 to 1.5 eV": 0.5}, "shares_at_the_fermi_level_percent": {"Ti 3d": 51, "Ir 5d": 17, "Al 3p": 16, "Rh 4d": 9, "the rest": 7}, "states_at_the_fermi_level_per_eV_per_atom_of_its_element": {"Ti 3d": 1.66, "Rh 4d": 0.29, "Ir 5d": 0.28, "Al 3p": 0.13}}, "structure": {"cell": {"a": 4.274, "c": 21.148}, "sites": [["Ti", "3a", 0, 0, 0], ["Rh", "3b", 0, 0, 0.5], ["Ir", "6c", 0, 0, 0.2522], ["Al", "6c", 0, 0, 0.1294], ["Al", "6c", 0, 0, 0.3797]], "relaxed_in": "r²SCAN", "starting_structure": "a calculated one from the Alexandria database"}, "ground_state": {"method": "r²SCAN", "program": "our DFT code", "energy_above_hull_meV_per_atom": 94, "magnetic_order": "antiferromagnetic", "kind_of_order_is_decided_in_this_method": false}, "notes_on_the_results": {"notes": ["Within 1.5 eV of the Fermi level the density of states, per eV and atom and averaged over about 0.1 eV, is highest (0.71) at +1.45 eV. Within 1.5 eV of the Fermi level it is lowest (0.21) at −0.70 eV.", "The remaining notes are on the crystal's structure and ground state.", "The magnetic order is undecided, since the lowest states are too close to rank with confidence.", "In its magnetic order, a distortion strains the crystal by up to 1.2% and shifts atoms by up to 0.02 Å, which is averaged out in the structure that is given."]}, "run_times": {"this_property": ["Our DFT code, r²SCAN single point with density of states (16 atoms, 225 k-points, 1,600-point k-mesh for the density of states, spin-polarised): 54 s on 16 vCPUs (AMD EPYC)."]}}